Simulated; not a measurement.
{"formula": "Y4ScZn5", "space_group": "P4/mmm", "property": "orbital make-up of the electronic states", "method": {"name": "r²SCAN, with Löwdin's projections of the states", "program": "our DFT code", "known_error": "In our tests on 61 crystals, our DFT code and VASP agreed within 0.05 eV on a centre and 1 point on a share nine times in ten, but another choice of orbitals often changes a share by 10 to 60% of itself, and typically moves a centre by 0.1 eV, or by 0.3 for an early metal's d and 0.7 for a metal's p."}, "notes": ["Our DFT code projects the states on free atoms' orbitals, made orthogonal by Löwdin's method, and our own script averages over energy, so counts and shares are approximate.", "A shell's centre is the mean energy of the middle 80% of its filled states, over all its element's atoms, and its marks are the means around their 10% and 90% points. Its count includes its share of the bonds, so a formally empty shell has one too.", "In our tests against measurement (in arXiv:1505.05245 and arXiv:2007.11150), r²SCAN put the d states of Zn and Cd 1.6 to 3.2 eV too high.", "Energies are from the Fermi level, and states are counted down to −17 eV. A shell may have gaps between its marks, so its centre is a mean and needn't be a level. Weight in a distant band can pull a mark far out, and the centre too.", "Densities of states are of both spins, and are converged to about 5%, except beside narrow peaks and in dips. Those at the Fermi level are averaged over about 0.1 eV, so beside a steep edge they take in its tail.", "The rest of the states lies in shells that aren't named, such as most elements' outer s, or in no orbital, as between the atoms. Most metals' empty p shells aren't projected on, so their neighbours' counts and shares take in part of that weight.", "The d shells of Y and Sc are wide enough to take in part of the neighbours' states, so their weight in the filled states and at the Fermi level can be too high."], "values": {"filled_shells": {"Y 4d": {"electrons_per_atom": 2.5, "centre_eV": -1.75, "lower_mark_eV": -4.7, "upper_mark_eV": -0.2}, "Sc 3d": {"electrons_per_atom": 2.1, "centre_eV": -1.48, "lower_mark_eV": -4.5, "upper_mark_eV": -0.2}, "Zn 3d": {"electrons_per_atom": 9.9, "centre_eV": -7.19, "lower_mark_eV": -7.3, "upper_mark_eV": -7.0}}, "states_at_the_fermi_level_per_eV_per_atom": 0.9, "mean_states_per_eV_per_atom_in_ranges_from_the_fermi_level": {"−1.5 to 0 eV": 0.69, "−0.3 to 0 eV": 0.77, "0 to 0.3 eV": 0.9, "0 to 1.5 eV": 0.71}, "shares_at_the_fermi_level_percent": {"Y 4d": 64, "Sc 3d": 15, "Zn 3d": 1, "the rest": 20}, "states_at_the_fermi_level_per_eV_per_atom_of_its_element": {"Y 4d": 1.43, "Sc 3d": 1.34, "Zn 3d": 0.023}}, "structure": {"cell": {"a": 3.515, "c": 17.633}, "sites": [["Y", "2g", 0, 0, 0.1927], ["Y", "2g", 0, 0, 0.3976], ["Sc", "1a", 0, 0, 0], ["Zn", "1d", 0.5, 0.5, 0.5], ["Zn", "2h", 0.5, 0.5, 0.0852], ["Zn", "2h", 0.5, 0.5, 0.2957]], "relaxed_in": "r²SCAN", "starting_structure": "a calculated one from the Alexandria database"}, "ground_state": {"method": "r²SCAN", "program": "our DFT code", "energy_above_hull_meV_per_atom": 6, "magnetic_order": "none"}, "notes_on_the_results": {"notes": ["Within 1.5 eV of the Fermi level the density of states, per eV and atom and averaged over about 0.1 eV, is highest (1.29) at the upper end of that range. Within 1.5 eV of the Fermi level it is lowest (0.22) at +0.80 eV."]}, "run_times": {"this_property": ["Our DFT code, r²SCAN single point with density of states (10 atoms, 300 k-points, 1,444-point k-mesh for the density of states): 18 s on 16 vCPUs (AMD EPYC)."]}}